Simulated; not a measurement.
{"material": "amorphous SiO₂/largely crystalline HfO₂ with an oxide layer of 50% Gd and 50% Ti", "family": "dipole layers between amorphous silica and largely crystalline hafnia", "design": {"dopant": "Gd", "codopant": "Ti", "share": 50}, "added_cations_1e14_per_cm2": {"Gd": 3.63, "Ti": 3.63}, "method": "Learned potentials made this structure. NEP89 quenched the two films, and PET-MAD relaxed them, and then, with every mass set to 25 u, melted the middle of the stack at 5000 K, held it at 3200 K for 4.5 ps, cooled it to 1400 K in 9 ps and then to 100 K, and relaxed it. r²SCAN in VASP at 420 eV (PAW, Γ point, dipole correction) then relaxed it for up to 12 steps, towards 0.12 eV/Å. Atoms tagged 0 stayed where the potentials put them, and those tagged 2 moved as one body. A threshold shift is the vacuum step of a blank, which is the same stack with a layer of HfO₂, less this stack's. The learned potential is poor for open 4f shells, so it melted Y in place of Gd, and only the DFT relaxation tells the two apart. There Gd is trivalent, with its 4f electrons held in the core, so their levels are left out of the gap. Our DFT code has no PAW file of Eu, Gd or Yb with 4f in the core, so VASP calculated these cells. The undoped ones are our DFT code's.", "check_against_measurements": "This method missed its check: for six elements, differences between mean shifts were 0.32 V off, where 0.25 was allowed and predicting no change gives 0.44. That supports a large change's direction, and not its size. The other quantities are unchecked. Measured with Gd alone, in other stacks: about −0.35 V from a cap of unknown dose, though +0.11 V without the gate's silicon overlayer (Caraveo-Frescas et al., Applied Physics Letters, 2012). Measured with Ti alone, in other stacks: about +0.25 V for 1 nm of its oxide (Maeng et al., Applied Physics Letters 96, 082905, 2010).", "limits": "There is no silicon channel, gate metal or fixed charge, and the layer was put at the interface by hand. The potentials have no explicit long-range electrostatics. PET-MAD's energies favour large dipoles more than r²SCAN's do, so it probably exaggerates differences between layers. The slab's free faces can set its gap. The melt's height is fixed by an assumed volume for each oxide, which the added thickness mostly repeats.", "note": "This is one small glass. Its step scatters from glass to glass by 0.6 to 1.2 V, depending on the layer, so only the mean of many is a prediction. A state's shares are of its weight inside VASP's PAW spheres, and another division would give other shares.", "zero_of_the_shifts": "The blank only adds HfO₂ to HfO₂, which should shift nothing, yet its vacuum step lies 0.26 ± 0.05 V from that of the stack with no layer, for an unknown cause. So the zero of these shifts is unsure by about that much, and those from the blank were mostly more negative than the measured ones.", "threshold_shift_of_all_cells_V": {"mean": -0.309, "standard_error": 0.072, "cells": 126, "mean_from_the_stack_with_no_layer": -0.04}, "r2SCAN": {"vacuum_step_hafnia_less_silica_eV": -0.187, "slab_gap_eV": 2.547, "highest_filled_state_shares": {"O": 0.94, "Si": 0.0, "Hf": 0.06, "Gd": 0.0, "Ti": 0.0}, "lowest_empty_state_shares": {"O": 0.11, "Si": 0.0, "Hf": 0.02, "Gd": 0.03, "Ti": 0.84}, "threshold_shift_V": -0.781, "largest_force_left_eV_per_angstrom": 0.244, "dopants": {"Gd": {"effective_coordination_number": 5.28, "oxygen_bond_angstrom": 2.301, "share_of_its_oxygens_on_Si": 0.35, "share_of_its_oxygens_on_Hf": 0.55}, "Ti": {"effective_coordination_number": 4.26, "oxygen_bond_angstrom": 1.884, "share_of_its_oxygens_on_Si": 0.27, "share_of_its_oxygens_on_Hf": 0.4}}, "Si_O_Si_bridges": 42, "oxygens_on_one_Si": 12, "O_O_bonds": 0}, "structure_from_the_learned_potentials": {"cell_angstrom": [10.5, 10.5, 29.0], "elements": "O O O Si O O Si O O Si Si Si O O Si Si O Si O Si O Si Si Si O O Si O Si O O O Si Si O O Si O O Si O O Si O O O O O O O O O O Si O Si Si O O Si O O O O O O O O Si O O O O Hf Hf O O O O O O O O Hf Hf O O Hf O O O Hf O O O O Hf Hf O O O O Hf O Hf O O O Hf O Hf Hf O O O O O Hf Hf Hf O O O Hf Hf O O Hf O Hf O O O Hf O Hf O O O O Hf O Hf O Gd O O Gd O O O O O Gd Gd O O Ti O Ti Ti O Ti O O O", "tags": "0110111100111100010000100000110111010111101111010000110011100111100010102121122122212112121111111122221112222122121112211221221112222211211222111111111111111111111111", "positions_angstrom": [[9.99, 1.163, 5.278], [6.703, 1.285, 10.638], [10.278, 9.485, 13.892], [6.334, 0.602, 7.068], [10.14, 8.239, 9.246], [7.786, 2.662, 12.757], [7.32, 3.817, 11.745], [0.478, 9.351, 11.283], [8.33, 4.993, 7.77], [7.31, 4.896, 9.034], [0.062, 1.94, 9.234], [4.264, 8.57, 9.773], [8.368, 9.759, 10.53], [0.457, 3.161, 10.229], [10.016, 8.405, 7.658], [2.273, 7.023, 6.888], [2.165, 5.665, 5.99], [8.462, 6.188, 11.152], [5.89, 4.426, 8.354], [10.462, 2.546, 6.067], [2.137, 4.033, 8.059], [7.879, 7.685, 5.844], [4.301, 3.36, 11.3], [8.198, 4.75, 6.154], [9.816, 9.944, 7.158], [5.176, 10.099, 6.516], [4.969, 8.501, 6.738], [7.59, 0.715, 6.049], [3.755, 3.089, 14.27], [7.392, 6.28, 9.901], [8.616, 7.689, 7.282], [2.308, 9.647, 15.041], [0.466, 4.512, 11.132], [9.592, 8.749, 10.676], [2.608, 6.528, 8.413], [7.727, 3.767, 10.156], [9.007, 10.452, 5.832], [3.518, 3.771, 12.704], [3.784, 4.261, 10.051], [7.794, 0.534, 9.741], [2.418, 10.488, 12.012], [3.49, 7.952, 6.293], [9.252, 9.396, 15.146], [9.76, 5.424, 10.601], [9.055, 1.481, 9.531], [4.278, 1.771, 11.11], [8.546, 9.016, 5.081], [10.114, 9.82, 16.51], [6.987, 0.029, 8.433], [0.841, 7.789, 6.937], [8.214, 6.169, 5.311], [1.482, 3.083, 5.706], [4.192, 7.27, 10.706], [5.414, 0.59, 11.354], [6.249, 7.796, 6.0], [5.566, 3.624, 6.955], [2.609, 5.089, 9.223], [7.832, 5.27, 12.329], [1.143, 0.779, 9.601], [2.477, 4.132, 6.474], [10.492, 2.224, 7.65], [5.719, 3.978, 11.713], [5.083, 9.747, 10.55], [2.746, 9.236, 9.625], [8.352, 0.29, 15.039], [5.664, 2.043, 7.268], [4.088, 3.887, 6.327], [4.992, 8.235, 8.326], [1.781, 10.146, 10.559], [6.736, 4.058, 5.907], [1.743, 5.422, 10.578], [9.41, 3.754, 5.724], [3.474, 0.479, 21.905], [9.144, 1.346, 16.861], [2.062, 5.736, 22.39], [3.401, 1.953, 16.755], [1.99, 9.309, 20.202], [8.682, 2.237, 23.87], [8.684, 9.233, 23.871], [2.159, 5.853, 20.34], [0.947, 0.486, 22.105], [6.198, 3.987, 22.105], [0.625, 9.237, 23.917], [4.397, 5.184, 17.056], [9.978, 0.485, 23.497], [0.522, 1.929, 16.076], [4.107, 7.274, 16.536], [2.063, 9.235, 22.39], [2.466, 2.102, 14.419], [8.683, 5.737, 23.872], [8.492, 5.532, 18.131], [8.653, 4.081, 19.715], [7.83, 2.269, 20.308], [7.717, 0.428, 18.061], [7.647, 5.779, 20.326], [5.642, 3.552, 17.382], [8.252, 7.509, 19.314], [6.067, 9.753, 18.387], [8.726, 7.48, 21.913], [3.433, 9.233, 23.863], [8.726, 0.481, 21.914], [0.624, 2.236, 23.918], [3.275, 7.416, 19.6], [4.417, 9.127, 19.38], [7.882, 4.411, 16.568], [6.199, 0.488, 22.105], [3.473, 3.983, 21.907], [0.945, 3.986, 22.102], [4.726, 7.486, 23.492], [1.84, 7.62, 18.202], [7.314, 9.237, 22.398], [2.061, 2.237, 22.39], [7.226, 9.331, 20.132], [5.872, 2.236, 23.918], [4.472, 6.042, 18.839], [0.122, 4.348, 19.336], [2.441, 4.542, 17.755], [4.726, 0.485, 23.491], [9.978, 3.985, 23.496], [6.954, 1.507, 14.123], [10.216, 0.812, 18.653], [0.948, 7.485, 22.104], [6.199, 7.487, 22.107], [2.031, 4.039, 19.598], [4.726, 3.985, 23.491], [5.873, 5.735, 23.919], [6.3, 5.622, 16.044], [8.697, 0.422, 19.854], [7.747, 2.561, 15.696], [7.313, 2.237, 22.397], [3.431, 2.234, 23.861], [3.433, 5.737, 23.862], [0.626, 5.734, 23.917], [9.978, 7.485, 23.496], [9.672, 9.084, 19.911], [0.524, 9.228, 18.435], [3.475, 7.481, 21.906], [2.281, 2.124, 20.18], [4.943, 1.098, 18.812], [8.723, 3.984, 21.914], [7.313, 5.736, 22.399], [5.872, 9.238, 23.918], [3.179, 0.364, 19.636], [9.769, 7.646, 17.986], [1.031, 4.035, 14.798], [5.644, 0.045, 16.489], [2.157, 0.054, 17.814], [6.204, 7.689, 15.61], [4.341, 7.271, 14.066], [8.976, 7.623, 11.649], [5.832, 0.359, 12.887], [9.751, 4.738, 15.834], [1.635, 6.356, 15.504], [3.407, 6.315, 12.346], [0.368, 5.921, 17.443], [5.194, 2.438, 14.609], [0.623, 4.348, 12.71], [1.487, 9.443, 13.292], [6.865, 8.003, 17.846], [2.888, 7.635, 15.22], [2.048, 0.9, 16.077], [8.258, 8.16, 15.161], [5.125, 1.786, 17.082], [1.982, 7.752, 13.178], [3.446, 4.399, 15.179], [8.652, 3.026, 17.939]]}, "structure_after_r2SCAN": {"cell_angstrom": [10.5, 10.5, 29.0], "elements": "O O O Si O O Si O O Si Si Si O O Si Si O Si O Si O Si Si Si O O Si O Si O O O Si Si O O Si O O Si O O Si O O O O O O O O O O Si O Si Si O O Si O O O O O O O O Si O O O O Hf Hf O O O O O O O O Hf Hf O O Hf O O O Hf O O O O Hf Hf O O O O Hf O Hf O O O Hf O Hf Hf O O O O O Hf Hf Hf O O O Hf Hf O O Hf O Hf O O O Hf O Hf O O O O Hf O Hf O Gd O O Gd O O O O O Gd Gd O O Ti O Ti Ti O Ti O O O", "tags": "0110111100111100010000100000110111010111101111010000110011100111100010102121122122212112121111111122221112222122121112211221221112222211211222111111111111111111111111", "positions_angstrom": [[9.99, 1.163, 5.278], [6.696, 1.21, 10.685], [9.97, 9.851, 13.677], [6.334, 0.602, 7.068], [10.142, 8.205, 9.237], [7.521, 2.642, 12.784], [7.207, 3.815, 11.749], [0.398, 9.49, 11.181], [8.33, 4.993, 7.77], [7.31, 4.896, 9.034], [0.044, 1.938, 9.231], [4.204, 8.524, 9.77], [8.279, 9.648, 10.494], [0.42, 3.127, 10.274], [10.016, 8.405, 7.658], [2.273, 7.023, 6.888], [2.165, 5.665, 5.99], [8.456, 6.164, 11.134], [5.89, 4.426, 8.354], [10.462, 2.546, 6.067], [2.137, 4.033, 8.059], [7.879, 7.685, 5.844], [4.247, 3.415, 11.144], [8.198, 4.75, 6.154], [9.816, 9.944, 7.158], [5.176, 10.099, 6.516], [4.969, 8.501, 6.738], [7.59, 0.715, 6.049], [3.299, 3.258, 13.998], [7.368, 6.283, 9.898], [8.616, 7.689, 7.282], [1.946, 9.992, 14.928], [0.426, 4.538, 11.086], [9.563, 8.726, 10.651], [2.608, 6.528, 8.413], [7.644, 3.739, 10.16], [9.007, 10.452, 5.832], [3.273, 3.759, 12.409], [3.831, 4.341, 9.904], [7.775, 0.486, 9.764], [2.362, 10.614, 11.889], [3.49, 7.952, 6.293], [8.961, 9.736, 14.953], [9.699, 5.38, 10.482], [9.068, 1.402, 9.571], [4.268, 1.838, 10.847], [8.546, 9.016, 5.081], [9.838, 10.21, 16.284], [6.987, 0.029, 8.433], [0.841, 7.789, 6.937], [8.214, 6.169, 5.311], [1.482, 3.083, 5.706], [4.049, 7.278, 10.772], [5.293, 0.613, 11.264], [6.249, 7.796, 6.0], [5.566, 3.624, 6.955], [2.601, 5.106, 9.196], [7.817, 5.244, 12.306], [1.184, 0.812, 9.468], [2.477, 4.132, 6.474], [10.492, 2.224, 7.65], [5.61, 4.036, 11.715], [5.004, 9.745, 10.49], [2.692, 9.206, 9.559], [8.004, 0.59, 14.9], [5.664, 2.043, 7.268], [4.088, 3.887, 6.327], [4.992, 8.235, 8.326], [1.759, 10.182, 10.451], [6.736, 4.058, 5.907], [1.7, 5.415, 10.514], [9.41, 3.754, 5.724], [2.808, 1.051, 21.55], [8.666, 1.768, 16.64], [1.395, 6.308, 22.035], [2.86, 2.343, 16.484], [1.438, 9.819, 19.892], [8.016, 2.809, 23.514], [8.018, 9.805, 23.516], [1.384, 6.483, 19.987], [0.28, 1.058, 21.75], [5.531, 4.559, 21.75], [-0.042, 9.809, 23.562], [3.795, 5.528, 16.722], [9.312, 1.057, 23.142], [0.003, 2.322, 15.842], [3.738, 7.642, 16.577], [1.396, 9.807, 22.035], [1.977, 2.336, 14.196], [8.017, 6.309, 23.517], [8.0, 5.944, 17.806], [8.211, 4.598, 19.397], [7.261, 2.832, 19.964], [7.21, 0.841, 17.761], [7.091, 6.301, 19.989], [4.98, 3.959, 17.156], [7.725, 8.08, 19.205], [5.515, 10.205, 18.103], [8.059, 8.052, 21.557], [2.766, 9.805, 23.508], [8.06, 1.053, 21.559], [-0.042, 2.808, 23.563], [2.683, 7.87, 19.229], [3.849, 9.558, 19.075], [7.439, 4.791, 16.274], [5.532, 1.06, 21.749], [2.806, 4.555, 21.552], [0.278, 4.558, 21.747], [4.059, 8.057, 23.136], [1.338, 8.176, 17.821], [6.648, 9.809, 22.042], [1.394, 2.809, 22.034], [6.633, 9.89, 19.851], [5.206, 2.808, 23.563], [3.481, 6.024, 18.671], [-0.306, 4.808, 19.019], [1.778, 4.845, 17.207], [4.059, 1.057, 23.135], [9.312, 4.557, 23.141], [6.472, 1.623, 14.128], [9.689, 1.288, 18.392], [0.281, 8.057, 21.749], [5.533, 8.059, 21.751], [1.731, 4.661, 19.205], [4.059, 4.557, 23.136], [5.206, 6.307, 23.564], [5.805, 5.942, 15.79], [8.119, 0.979, 19.553], [7.135, 2.872, 15.566], [6.646, 2.809, 22.041], [2.764, 2.806, 23.505], [2.766, 6.309, 23.506], [-0.041, 6.306, 23.561], [9.312, 8.057, 23.141], [9.109, 9.691, 19.744], [-0.001, 9.736, 18.288], [2.808, 8.053, 21.55], [1.806, 2.72, 19.8], [4.42, 1.493, 18.485], [8.057, 4.556, 21.559], [6.647, 6.308, 22.043], [5.206, 9.81, 23.563], [2.676, 0.905, 19.37], [9.25, 8.137, 17.942], [0.678, 4.339, 14.853], [5.241, 0.437, 16.142], [1.63, 0.545, 17.619], [5.862, 8.054, 15.462], [3.978, 7.605, 14.096], [9.049, 7.567, 11.644], [5.476, 0.433, 12.848], [9.241, 5.157, 15.552], [1.348, 6.708, 15.366], [3.076, 6.411, 12.482], [-0.223, 6.391, 17.224], [4.689, 2.605, 14.492], [0.572, 4.598, 12.669], [1.238, 9.731, 13.155], [6.354, 8.446, 17.67], [2.512, 8.051, 15.211], [1.49, 1.218, 15.869], [7.999, 8.472, 15.006], [4.604, 2.217, 16.712], [1.679, 8.029, 13.12], [3.084, 4.714, 14.734], [8.212, 3.462, 17.661]]}, "run_times": ["melt and quench of 2 cells with the learned potential PET-MAD, 64 runs (166 atoms): 3,699 to 5,642 s each on 4 vCPUs (AMD EPYC).", "r²SCAN relaxation in VASP, 128 runs (166 atoms): 1,316 to 18,866 s each on 16 vCPUs (AMD EPYC, Intel Xeon).", "HSE06 single point in VASP, 4 runs (166 atoms): 1,279 to 2,992 s each on 16 vCPUs (AMD EPYC, Intel Xeon)."]}